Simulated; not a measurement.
{"step": "Ti(N(CH3)2)Cl2* → TiCl2* + N(CH3)2*", "face": "TiN(100)", "about": "Part of a network of reactions for the thermal atomic layer deposition of TiN on itself. The slab was cut from the crystal at rev-vdW-DF2's lattice (a = 4.230 Å), and is 6.4 Å thick, with its lowest 50% of atoms held and N and Ti outermost. In rev-vdW-DF2 it had the lowest surface energy of 6 endings with the film's own formula, of 6 low-index faces that aren't polar, each in its smallest cell. In rev-vdW-DF2's tests of this slab with Cl, CO and an adatom, a finer k-mesh than the energies' moved an energy of adsorption by up to 0.03 eV (1.4%), a wider cell (where the site was the same) by 0.010 eV (0.5%), and more held layers by 0.12 eV (6.2%), where the percentages are of those energies' mean size. Its low work function can bring the program's warning of density in the vacuum, but 7.5 Å more vacuum moved the energies of NH₃, NH₂ and Br by under 0.001 eV (0.1% of their binding). Vibrations are taken on a rigid slab, so by the reduced mass the stretch of a bond to one of its N, other than H's, can be a quarter or more too low.", "method": "Plane-wave PAW DFT in our DFT code. rev-vdW-DF2 made the structures and vibrations, from starts that learned potentials proposed, and r²SCAN+rVV10, optB88-vdW and RPBE are single points on those structures. optB88-vdW is close kin to rev-vdW-DF2, so their agreement shows little, and RPBE has no dispersion, so it binds large fragments too weakly. A star marks what is adsorbed. Each fragment is alone in its cell on a clean face, where a film that grows is crowded and rough. Energies are electronic, with no zero-point energy unless they say so. The slab is Ti48N48, with its lowest 48 atoms held, in a cell of 1.07 nm² by 22.5 Å, with a dipole correction. Its k-mesh is 2×2 shifted for structures and 3×3 for energies, which are extrapolated from a Gaussian smearing of 0.2 eV. Each energy had a search for lower electronic states. rev-vdW-DF2's also tested for a magnet, and the other methods have spin only where it found one. Wavenumbers are with the slab held still, so by the reduced mass the stretch of a bond to one of its atoms is too low, by up to about half where that atom is much the lighter. Reactants and products are each at their lowest found, and apart, from runs that aren't among those timed here. Atoms count as bonded within 1.22 times the sum of their covalent radii plus 0.1 Å, and hollows of different stacking aren't told apart.", "search": "The learned potential PET-MAD began 18 scans and 40 guesses with the bonds half made, and refined the lowest, which it also tried at 24 other places. Another learned potential climbed from 32 copies of the lowest tops. DFT tried 2 of the lowest paths, and a lower one may exist. Moves between sites and conformers are taken to be faster than the step. One calculator jumped between all these structures, which is the likely cause of any warning on its trajectory's energy.", "known_errors": ["Against 15 barriers of small molecules on Ru, Rh, Ir and NiAl, derived from measurements (three are those of functionals that match molecular beams, one of them RPBE), the mean absolute error was 0.41 eV (46% of the mean size) in rev-vdW-DF2, 0.50 (55%) in r²SCAN+rVV10, 0.35 (39%) in optB88-vdW and 0.16 (18%) in RPBE. On average rev-vdW-DF2 put the 7 from the gas 0.56 eV (77%) too low, the 5 splittings on the surface 0.29 eV (31%) too low and the 3 recombinations 0.28 eV (22%) too high. In rev-vdW-DF2, 29 differences between them of over 0.2 eV (0.87 on average) were 58% off, and 86% had the right sign. So rev-vdW-DF2 missed our pass mark (0.2 eV and 25%, with differences under 50% off and 85% right in sign). RPBE met it. Trends between faces are barely tested. No measured case had a halogen, a precursor or a large ligand, or was on Mo or a silicide.", "In all 26 whole reactions that were checked against tabulated enthalpies (of metal halides, carbonyls and RuO₄), all four methods put the way from the gaseous precursor to the film too far uphill, by a mean 1.6 to 1.9 eV a molecule (47% to 57% of the mean size). Their spread doesn't show this error, and how it's shared among the steps is unknown.", "A random 162 steps were searched again on PET-MAD alone, about three times as hard and from another seed. In rev-vdW-DF2 its top was over 0.1 eV lower (about 14% of a typical barrier) in 24, and that much higher in 11. Only 10 of the lower ones were converged saddles that lead to the products, and those were at most 0.5 eV lower.", "As a test of the program alone, VASP made r²SCAN+rVV10 single points on the same structures for 1099 steps of smaller fragments without spin. Its barriers differed from our DFT code's by a mean 0.004 eV (0.6% of their mean size), and by at most 0.03."], "outcome": "The top is a saddle that was converged on DFT's forces, with a negative curvature along its mode. DFT relaxations from its two sides gave the structures before and after it. Those could stop at 0.05 eV/Å, so either may be a shelf and no true minimum.", "top_above_the_reactants_eV": {"rev-vdW-DF2": 1.64, "r²SCAN+rVV10": 1.63, "optB88-vdW": 1.6, "RPBE": 1.58, "range": "0.06 eV, 4% of their mean size (0.04 eV without RPBE)"}, "reaction_energy_eV": {"rev-vdW-DF2": 0.99, "r²SCAN+rVV10": 0.91, "optB88-vdW": 0.94, "RPBE": 0.69, "range": "0.30 eV, 34% of their mean size (0.08 eV without RPBE)", "signs": "agree"}, "rates": {"about": "By transition-state theory, at kT/h over the highest in free energy of the top and the two sides, with no tunnelling, diffusion or count of equivalent paths. Where two fragments meet, a constant is per site, and is to be multiplied by both coverages. The adsorbate's atoms vibrate harmonically on a rigid slab, with imaginary modes and those under 50 cm⁻¹ raised to that, which understates the entropy of what is loosely bound.", "°C": [200, 300, 400], "forward": {"rev-vdW-DF2_zero_point_change_to_the_top_eV": -0.04, "rev-vdW-DF2_prefactor_over_the_top_at_300_°C_per_s": "5.1e+12", "log10_rate_constant_per_s": {"rev-vdW-DF2": [-4.4, -1.4, 0.7], "r²SCAN+rVV10": [-4.2, -1.2, 0.9], "optB88-vdW": [-3.9, -1.0, 1.1], "RPBE": [-3.7, -0.8, 1.2], "range": [0.7, 0.6, 0.5], "range_without_RPBE": [0.5, 0.4, 0.4]}}, "backward": {"rev-vdW-DF2_zero_point_change_to_the_top_eV": 0.01, "rev-vdW-DF2_prefactor_over_the_top_at_300_°C_per_s": "7.6e+11", "log10_rate_constant_per_s": {"rev-vdW-DF2": [4.8, 6.1, 6.9], "r²SCAN+rVV10": [4.2, 5.5, 6.5], "optB88-vdW": [4.8, 6.1, 6.9], "RPBE": [2.4, 4.0, 5.2], "range": [2.4, 2.1, 1.7], "range_without_RPBE": [0.6, 0.6, 0.4]}}}, "in_rev-vdW-DF2": {"apart": {"Ti(N(CH3)2)Cl2*": "Ti to 1 N and 4 Ti; N to 1 Ti; Cl to 1 Ti (×2)", "TiCl2*": "Ti to 1 N and 4 Ti; Cl to 1 Ti (×2)", "N(CH3)2*": "N to 1 Ti"}, "along_the_path": {"before": {"eV_against_the_top_on_the_structures_mesh": -1.67, "parting_Ti1–N6_Å": 2.02, "bonded": "Ti to 1 N and 4 Ti; N to 1 Ti; Cl to 1 Ti (×2)"}, "top": {"eV_against_the_top_on_the_structures_mesh": 0.0, "parting_Ti1–N6_Å": 3.4, "bonded": "Ti to 1 N and 4 Ti; N to 1 Ti; Cl to 1 Ti (×2)"}, "after": {"eV_against_the_top_on_the_structures_mesh": -0.67, "parting_Ti1–N6_Å": 4.83, "bonded": "Ti to 1 N and 4 Ti; N to 1 Ti; Cl to 1 Ti (×2)"}}, "at_the_top": {"bonds_to_the_slab_Å": {"Ti1–N(s)": [1.89], "Ti1–Ti(s)": [2.81, 2.97, 2.97, 3.06], "N6–Ti(s)": [2.17], "Cl11–Ti(s)": [2.67], "Cl12–Ti(s)": [2.65]}, "own_bonds_Å": {"C2–N6": 1.46, "N6–C7": 1.46, "Ti1–Cl11": 2.31, "Ti1–Cl12": 2.31}, "bader_charge_e": -0.65, "bader_charges_e": {"Ti1": 1.28, "C2": 0.33, "N6": -1.11, "C7": 0.34, "Cl11": -0.68, "Cl12": -0.69}, "work_function_eV": {"clean": 3.17, "with_it": 3.75}, "d_band_centre_of_the_bonded_atoms_when_clean_eV": 0.79, "largest_move_of_a_slab_atom_Å": 0.31, "wavenumbers_cm-1": "151i 74 80 90 108 126 131 140 146 174 208 240 257 297 326 363 408 476 905 1012 1057 1091 1112 1179 1370 1388 1395 1414 1427 1446 2834 2841 2862 2873 2926 2996", "structure_Å": "Ti1 0.00 0.00 1.93; C2 1.31 3.40 2.85; H3 2.21 3.05 2.31; H4 1.19 2.75 3.74; H5 1.51 4.43 3.23; N6 0.14 3.40 1.98; C7 -0.98 3.89 2.76; H8 -1.90 3.96 2.16; H9 -0.78 4.89 3.20; H10 -1.21 3.21 3.61; Cl11 2.20 0.26 2.58; Cl12 -2.19 -0.27 2.60; Ti(s) 2.12 0.62 -0.07; Ti(s) -2.21 -0.19 -0.05; Ti(s) 0.36 -1.95 -0.07; Ti(s) -0.39 2.43 0.11; N(s) -0.05 0.23 0.05"}}, "run_times": ["a search for a fragment's poses with the learned potential PET-MAD (108 atoms): 448 s on 16 vCPUs (AMD EPYC).", "a search for a step's saddles with the learned potential PET-MAD (108 atoms): 1,833 s on 16 vCPUs (AMD EPYC).", "rev-vdW-DF2 search for a saddle and its ends in our DFT code, with the learned potential PET-MAD choosing the steps (108 atoms): 1,413 s on 16 vCPUs (AMD EPYC).", "rev-vdW-DF2 relaxation of a slab in our DFT code (96 atoms): 72 s on 16 vCPUs (Intel Xeon).", "rev-vdW-DF2 single point on a slab in our DFT code, with a search for lower electronic states, 2 runs (96 atoms): 50 to 317 s each on 16 vCPUs (AMD EPYC, Intel Xeon).", "r²SCAN+rVV10 single point on a slab in our DFT code, with a search for lower electronic states, 2 runs (96 to 108 atoms): 131 to 159 s each on 16 vCPUs (AMD EPYC).", "optB88-vdW single point on a slab in our DFT code, with a search for lower electronic states, 2 runs (96 to 108 atoms): 105 to 116 s each on 16 vCPUs (AMD EPYC, Intel Xeon).", "RPBE single point on a slab in our DFT code, with a search for lower electronic states, 2 runs (96 to 108 atoms): 47 to 146 s each on 16 vCPUs (Intel Xeon).", "searches for saddles and their ends with a learned potential, and not DFT (108 atoms): 35 s on one shared H100.", "rev-vdW-DF2 single point on a slab in our DFT code, with a search for lower electronic states (108 atoms): 694 s on 32 vCPUs (Intel Xeon).", "rev-vdW-DF2 force constants of an adsorbate by finite differences in our DFT code, 2 runs (108 atoms): 937 to 1,533 s each on 16 vCPUs (AMD EPYC, Intel Xeon)."]}